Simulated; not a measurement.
{"formula": "GaSiSe", "space_group": "R-3m", "property": "Raman spectrum", "method": {"name": "harmonic modes at Γ, from force constants by displacements in r²SCAN+rVV10, and Born charges and Raman tensors by perturbation theory in r²SCAN, with Placzek's formula for a powder's areas at 532 nm and 300 K, off resonance", "program": "The DFT code, with our own scripts for the modes, their symmetries and their areas", "known_error": "In our tests on 40 insulators, half of 110 measured Raman lines were met within 1.4%, and nine in ten within 7%; the line of largest area was the one that is measured strongest in 8 of 10 crystals (whose spectra we took from memory), and no efficiency was set against a measured one."}, "notes": ["Strongest means of largest area. Widths aren't calculated, and a narrow line may stand taller.", "Only a few kinds of bond are examined in naming a mode's motion, so it may also stretch others.", "The remaining notes are on the crystal's structure and ground state.", "The gap in r²SCAN+rVV10 is typically 20 to 30% too narrow, by our tests."], "caution": "Some of these results are doubtful; see the notes after them.", "values": {"lines_allowed_by_symmetry": 6, "strongest_line_cm-1": 101, "strongest_line_percent_of_area": 81, "strongest_line_efficiency_1e-9_per_cm_per_sr": 6300, "total_efficiency_1e-9_per_cm_per_sr": 7800, "lines": [{"frequency_cm-1": 50, "symmetry": "Eg", "area_percent_of_strongest": null, "kinetic_energy_and_motion": "Se 53%, Ga 47%"}, {"frequency_cm-1": 101, "symmetry": "A1g", "area_percent_of_strongest": 100, "kinetic_energy_and_motion": "Se 68%, Ga 30%"}, {"frequency_cm-1": 206, "symmetry": "Eg", "area_percent_of_strongest": 5, "kinetic_energy_and_motion": "Ga 53%, Se 47%"}, {"frequency_cm-1": 259, "symmetry": "A1g", "area_percent_of_strongest": 5, "kinetic_energy_and_motion": "Ga 64%, Se 31%"}, {"frequency_cm-1": 463, "symmetry": "A1g", "area_percent_of_strongest": 10, "kinetic_energy_and_motion": "Si 94%; stretches Ga–Si"}, {"frequency_cm-1": 514, "symmetry": "Eg", "area_percent_of_strongest": 4, "kinetic_energy_and_motion": "Si 100%; stretches Si–Si"}], "optical_modes_by_where_symmetry_allows_them": {"Raman": "3A1g + 3Eg", "infrared": "2A2u + 2Eu"}, "mean_electronic_permittivity": 8.0}, "structure": {"cell": {"a": 3.801, "c": 33.32}, "sites": [["Ga", "6c", 0, 0, 0.2503], ["Si", "6c", 0, 0, 0.1785], ["Se", "6c", 0, 0, 0.3825]], "relaxed_in": "r²SCAN+rVV10", "starting_structure": "a calculated one, made by putting other elements into a structure from the Materials Project or the Crystallography Open Database and relaxing it with the learned potential PET-OMat"}, "ground_state": {"method": "r²SCAN+rVV10", "program": "dft", "energy_above_hull_meV_per_atom": 4, "magnetic_order": "none"}, "notes_on_the_results": {"notes": ["Its lines under 50 cm⁻¹ aren't counted among the strongest, in the shares or in the efficiencies. They lie close to the laser's own line, and their areas go nearly as the inverse square of an unsure frequency. As calculated, and in percent of the strongest line above 50 cm⁻¹, the area is 18 at 50 cm⁻¹.", "In the vibration at 101 cm⁻¹, with the largest move of an atom taken as 0.1 Å, the first-order changes of length include +0.02 Å for Si–Si (2.33 Å long) and +0.05 Å for Ga–Si (2.39 Å long).", "With a least direct gap of only 1.15 eV in r²SCAN+rVV10, the Raman strengths are rough, and in our test a gap of 1.2 eV gave ZnO the wrong strongest line. They grow fast as a gap narrows, so any error in the gap shows in them, and a laser of 2.33 eV that is near the real gap, or above it, gives other strengths, by resonance.", "A separate calculation of its harmonic spectrum, by frozen waves, found no imaginary mode at its own wavevectors."]}, "run_times": {"this_property": ["r²SCAN+rVV10 finite-difference Γ-point phonons with their ground state (6 atoms, 169 k-points): 15 s on 16 vCPUs (AMD EPYC).", "r²SCAN DFPT permittivity and Born charges with their ground state (6 atoms, 169 k-points, 392-point k-mesh for the density and further k-points of its own for the field's response): 29 s on 16 vCPUs (AMD EPYC).", "r²SCAN DFPT Raman tensors and χ⁽²⁾ with their ground state (6 atoms, 6×6×6 k-mesh, 11×11×11 k-mesh for the density and further k-points of its own for the field's response): 4.0 min on 16 vCPUs (Intel Xeon).", "Together these used 76 vCPU-minutes."]}}